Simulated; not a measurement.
{"formula": "K2TiHF7", "space_group": "P2_1/m", "property": "Seebeck coefficient against doping and temperature", "of": {"carriers": "holes"}, "method": {"name": "Boltzmann equation at a constant relaxation time, on HSE06's bands with spin–orbit coupling, as our own script fitted them to its levels and r²SCAN's", "program": "The DFT code and BoltzTraP2 26.3.1", "known_error": "In our only tests with gaps over 1 eV in r²SCAN, on three oxides and TiCoSb, whose gaps reach 2.2 eV, it fell short of all 14 measured coefficients, typically by a third. Our checks add no k-points between the lines that a note describes, so a value can occasionally be off by several times what they show, above all where many bands cross near an edge, as in a supercell."}, "notes": ["Each mass is that of one parabolic band with as many holes and the same conductivity or Seebeck coefficient.", "While one sign of carrier conducts, the coefficient depends on how the relaxation time changes with energy, and not on its length. The second set of values has scattering in proportion to the density of states, which in doped crystals missed measurements by more, nearly always falling short, and sometimes had the wrong sign.", "Doping only moves the Fermi level in the static crystal's bands, which is crude at 10²¹ per cm³. Phonon drag and polarons are left out, and whether the crystal can be so doped or so heated isn't calculated.", "The remaining notes are on the crystal's structure and ground state.", "The gap of a halide in r²SCAN is typically 25 to 35% too narrow, by our tests."], "caution": "Some of these results are doubtful; see the notes after them.", "structure": {"cell": {"a": 6.247, "b": 5.897, "c": 8.795, "beta": 99.77}, "sites": [["K", "2e", 0.1785, 0.25, 0.166], ["K", "2e", 0.7658, 0.25, 0.5098], ["Ti", "2e", 0.3046, 0.25, 0.7137], ["H", "2e", 0.656, 0.25, 0.957], ["F", "2e", 0.2138, 0.25, 0.4993], ["F", "2e", 0.4091, 0.25, 0.93], ["F", "2e", 0.8097, 0.25, 0.9565], ["F", "4f", 0.0989, 0.027, 0.727], ["F", "4f", 0.4908, 0.5267, 0.312]], "relaxed_in": "r²SCAN", "starting_structure": "a calculated one from the Materials Project"}, "values": {"net_doping_per_cm3": [1e+18, 1e+19, 1e+20, 1e+21], "seebeck_coefficient_microvolt_per_K": {"300 K": [860, 662, 463, 263], "600 K": [883, 685, 486, 286], "900 K": [898, 700, 501, 301]}, "seebeck_coefficient_with_scattering_by_density_of_states_microvolt_per_K": {"300 K": [848, 650, 452, 256], "600 K": [884, 685, 486, 287], "900 K": [902, 703, 505, 305]}, "seebeck_coefficient_by_axis_microvolt_per_K": {"best conducting": {"300 K": [867, 669, 471, 272], "600 K": [891, 693, 494, 294], "900 K": [904, 705, 507, 307]}, "second": {"300 K": [850, 652, 453, 251], "600 K": [867, 668, 470, 268], "900 K": [881, 682, 484, 283]}, "third": {"300 K": [832, 633, 435, null], "600 K": [null, null, null, null], "900 K": [1018, 820, 622, 426]}}, "conductivity_over_relaxation_time_1e18_per_ohm_m_s": {"300 K": [0.0013, 0.013, 0.13, 1.2], "600 K": [0.00082, 0.0082, 0.082, 0.8], "900 K": [0.00058, 0.0058, 0.058, 0.57]}, "conductivity_over_relaxation_time_by_axis_1e18_per_ohm_m_s": {"best conducting": {"300 K": [0.0022, 0.022, 0.22, 2.2], "600 K": [0.0016, 0.016, 0.16, 1.5], "900 K": [0.0011, 0.011, 0.11, 1.1]}, "second": {"300 K": [0.0015, 0.015, 0.15, 1.5], "600 K": [0.00088, 0.0088, 0.088, 0.84], "900 K": [0.00058, 0.0058, 0.057, 0.55]}, "third": {"300 K": [4.5e-05, 0.00045, 0.0045, null], "600 K": [null, null, null, null], "900 K": [3.2e-05, 0.00032, 0.0032, 0.032]}}, "fermi_level_below_the_valence_band_top_eV": {"300 K": [-0.21, -0.15, -0.09, -0.03], "600 K": [-0.46, -0.34, -0.22, -0.1], "900 K": [-0.72, -0.55, -0.37, -0.19]}, "conductivity_mass_in_electron_masses": {"300 K": [22, 22, 22, 23], "600 K": [34, 34, 34, 35], "900 K": [48, 48, 48, 50]}, "seebeck_mass_in_electron_masses": {"300 K": [17, 17, 17, 16], "600 K": [10, 10, 10, 9.8], "900 K": [7.7, 7.7, 7.6, 7.4]}, "highest_power_factor_over_relaxation_time_1e10_W_per_m_K2_s": {"300 K": 8.5, "600 K": 6.5, "900 K": 5.1}, "doping_at_that_power_factor_per_cm3": {"300 K": 1e+21, "600 K": 1e+21, "900 K": 1e+21}, "seebeck_coefficient_at_that_power_factor_microvolt_per_K": {"300 K": 263, "600 K": 286, "900 K": 301}, "gap_of_these_bands_eV": 7.21}, "ground_state": {"method": "r²SCAN", "program": "dft", "energy_above_hull_meV_per_atom": 0, "magnetic_order": "none"}, "notes_on_the_results": {"notes": ["The holes are so heavy that they may hop rather than move in bands, which the calculation assumes.", "The bands are r²SCAN's, corrected by a fit to HSE06's own levels at 36 k-points. Near the edges the fit misses a point that is left out of it by about 1 meV, on average.", "The bands have a gap of 7.21 eV, against a gap of 5.54 eV in r²SCAN with spin–orbit coupling.", "Within 0.3 eV of their top, the valence bands have maxima at the zone-boundary point k = (0, 0, 0.5) (one valley), at the zone-boundary point k = (0.5, 0.5, −0.5) (one valley, 0.02 eV lower), at the zone-boundary point k = (0, 0, 0.5) (one valley, 0.02 eV lower), at the zone-boundary point k = (0, 0, 0.5) (one valley, 0.03 eV lower) and further off at other points. Here k is in the reciprocal axes of the conventional cell. Valleys with a barrier of under 15 meV between them count as one. Where two bands cross, the interpolation can make the crossing look like a valley.", "The sums count the calculated bands' states within 1.2 eV of the band edges, with BoltzTraP2's limit on the Fermi function's argument (fd._FD_XMAX) set to 60. For the second set, our script finds the mean squared velocity at each energy in bins of 0.005 meV, on up to eight randomly shifted k-meshes.", "BoltzTraP2 interpolated the bands from 605 k-points that symmetry leaves distinct, and misses further points near the edges by about 1 meV. The crystal's lattice planes lie up to 8.7 Å apart, so each k-point near a band edge was put on a line of 16 across the zone, at right angles to those planes. As a check, the sums were repeated with lines of half as many, and with a Fourier series that is smoother from one line to the next, each time with other random shifts. That changes the given tables of Seebeck coefficients and conductivities by 2% or less, with a coefficient's size taken as at least 86 μV/K and at most 500. The values along an axis are null wherever it conducts under 2% as well as the best, since the fit's errors of a few meV can exceed the bands' own dispersion along it.", "The values without an axis are for grains of all orientations side by side. In so low a symmetry the axes are the conductivity's principal ones, which are found anew at each doping and temperature. It can conduct under 5% as well along the third as it does at best, so the coefficient there is of little use.", "The highest power factor is sought among the dopings of 10¹⁷ to 10²¹ per cm³ that give the coefficient the carriers' own sign, and leave the Fermi level within 0.5 eV of the gap. At 300, 600 and 900 K it is still rising at one of those limits."]}, "run_times": {"this_property": ["r²SCAN+SOC single point with band energies, 3 runs (22 atoms, 36 k-points): from 16 s (bands at 40 k-points) to 27 s (bands at 28 k-points) on 16 vCPUs, summing to 60 s.", "Gaussian-process model of a hybrid's correction to the bands, 3 runs: 1 to 2 s each on 4 vCPUs (AMD EPYC), summing to 4 s.", "HSE06+SOC single point with band energies, 2 runs (22 atoms, 12 k-points, light settings): 70 s (bands at 12 k-points) and 5.2 min (bands at 18 k-points) on 16 vCPUs.", "r²SCAN+SOC single point with band energies, 7 runs (22 atoms, 36 k-points): from 46 s (bands at 82 k-points) to 2.5 min (bands at 81 k-points) on 16 vCPUs (Intel Xeon), summing to 9.8 min.", "BoltzTraP2, band interpolation and Boltzmann transport, 3 runs (22 atoms, 28 bands): from 49 s (305 irreducible k-points) to 52 s (605 irreducible k-points) on 4 vCPUs (Intel Xeon), summing to 2.5 min.", "BoltzTraP2, band interpolation and search for valleys (22 atoms, 28 bands, 40 irreducible k-points): 3 s on 4 vCPUs (Intel Xeon).", "Together these used 4.8 vCPU-hours."]}}